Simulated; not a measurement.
{"formula": "Pb0.867Cu0.133S", "space_group": "Fm-3m", "property": "random alloy", "of": {"alloy": "Pb1-xCuxS", "x": 0.133}, "method": {"name": "r²SCAN+rVV10 on a special quasirandom cell of 60 atoms, at 0 K and without the entropy of mixing", "program": "The DFT code, and icet 4.0 for the arrangement", "known_error": "We have no test on such alloys, and in our tests on eight alloys of two metals, the mixing energy missed the measured or fitted one by 17 meV per atom on average, and by 48 in Cu–Au."}, "notes": ["In our tests on metals, r²SCAN made strong magnets' moments 14% too large on average, and gave moments to many that have no magnetic order, which can also shift a mixing energy.", "Without a U, r²SCAN's gap in a compound with moments on an open d shell can be several times too narrow, or missing.", "The cell holds only 4 Cu atoms, so it is a rough stand-in for a random alloy.", "The distances are means over each shared site's 6 nearest atoms in the structure that is given, and leave out any bond that the cell has formed since.", "The formation energy is relative to fcc Pb, fcc Cu and orthorhombic S₈."], "caution": "Some of these results are doubtful; see the notes after them.", "values": {"mixing_energy_meV_per_atom": 54.9, "interaction_parameter_eV_per_shared_site": 0.95, "formation_energy_eV_per_atom": -0.553, "net_spin_moment_μB_per_atom": 0.01, "mean_sizes_of_spin_moments_in_atomic_spheres_μB": {"Cu": 0.16}, "density_g_per_cm3": 7.27, "volume_Å3_per_atom": 25.13, "volume_above_vegards_law_percent": 3.4, "mean_lengths_of_the_given_structures_bonds_Å": {"Pb–S": 2.97, "Cu–S": 2.87}}, "structure": {"cell": {"a": 5.859}, "sites": [[{"Pb": 0.867, "Cu": 0.133}, "4a", 0, 0, 0], ["S", "4b", 0.5, 0.5, 0.5]], "relaxed_in": "r²SCAN+rVV10", "starting_structure": "one between the relaxed PbS and CuS, both begun in the structure of PbS, which is a measured one from the Crystallography Open Database"}, "ground_state": {"method": "r²SCAN+rVV10", "program": "dft", "energy_above_hull_meV_per_atom": 67}, "notes_on_the_results": {"notes": ["The cell didn't keep the structure that is given, since its atoms moved up to 1.4 Å from their sites, so its values are those of a distorted form.", "The cell has no gap in r²SCAN+rVV10, so HSE06 wasn't run.", "By a learned potential, CuS would distort in this structure and gain 57 meV per atom. Its energy and volume leave that out, while the alloy's cell was free to distort, so the mixing energy may be too low, and the departure from Vegard's law may be the distortion's.", "Among measured and predicted phases the hull is of PbS (Fm-3m) and CuS (R-3m), and lies 12 meV per atom below the end members in this structure, from which the mixing energy is taken.", "The mixing energy takes the end members on their usual meshes, and would be 54.9 meV per atom with them on the cell's own k-points. In our tests on small cells of metals, the k-points left errors of up to 4 meV per atom in the mixing energy.", "Neither end member was found to have moments, and the cell was started with parallel spins on Cu. Another cell, which was started without spin, gave a mixing energy of 55.2 meV per atom, at x = 0.133. No other start was tried, so a lower state may exist.", "The structure is the supercell's average, in PbS's symmetry, and the atoms lie up to 1.39 Å from its sites. A learned potential took the relaxation's first steps, and DFT finished it.", "The CuS on the hull lies 8 meV per atom below a measured form, which is in space group P6_3/mmc (COD 9009723)."]}, "run_times": {"this_property": ["r²SCAN+rVV10 single point, 2 runs (2 atoms, 6×6×6 k-mesh): 3 s and 5 s (spin-polarised) on 4 vCPUs (Intel Xeon 6975P-C).", "r²SCAN+rVV10 relaxation, 2 runs (2 atoms): 5 s (7×7×7 k-mesh, 5 steps) and 5 s (9×9×9 k-mesh, 4 steps) on 4 vCPUs (Intel Xeon 6975P-C).", "r²SCAN+rVV10 single point with band energies, 2 runs (2 atoms, 432 k-points): 3 s (bands at 12 k-points) and 9 s (bands at 97 k-points) on 4 vCPUs.", "r²SCAN+rVV10+SOC single point with band energies, 2 runs (2 atoms, 6×6×6 k-mesh): 3 s (bands at 7 k-points) and 6 s (with a search for the band edges over many further k-points) on 4 vCPUs.", "The learned potential PET-MAD, first guess at the structure, which DFT may not use (2 atoms): 12 s on 4 vCPUs (AMD EPYC).", "r²SCAN+rVV10 single point, 10 runs: from 6 s (2 atoms, 12×12×12 k-mesh, light settings) to 24 s (2 atoms, 1,920 k-points) on 4 vCPUs (Intel Xeon), summing to 1.9 min.", "r²SCAN+rVV10 single point, 2 runs (60 atoms, 64 k-points): 6.8 min and 9.5 min (spin-polarised) on 16 vCPUs (Intel Xeon).", "r²SCAN+rVV10 relaxation, 5 runs (2 atoms): from 6 s (11×11×11 k-mesh, 2 steps) to 17 s (9×9×9 k-mesh, spin-polarised, 7 steps) on 4 vCPUs (Intel Xeon), summing to 63 s.", "r²SCAN+rVV10 relaxation, 2 runs (60 atoms, 36 k-points): 5.9 min (7 steps) and 13 min (spin-polarised, 6 steps) on 16 vCPUs (Intel Xeon).", "r²SCAN+rVV10 single point with band energies (2 atoms, 12×12×12 k-mesh, bands at 232 k-points): 10 s on 4 vCPUs (Intel Xeon).", "The learned potential PET-OMat, relaxations of the shaken end members, with the choice of their supercell (60 atoms): 2.0 min on 4 vCPUs (AMD EPYC).", "icet and the learned potential PET-OMat, search for a special quasirandom structure, and its relaxation to start DFT from (60 atoms): 75 s on 4 vCPUs (AMD EPYC).", "r²SCAN+rVV10 relaxation, unconverged, 2 runs (60 atoms, 36 k-points, 6 steps): 13 min and 23 min (spin-polarised) on 16 vCPUs (Intel Xeon).", "Together these used 19 vCPU-hours.", "Of these, the runs added for a random alloy's supercell (methods run: r²SCAN+rVV10, a learned potential) used 19 vCPU-hours.", "A calculation may also rest on runs that weren't added for it.", "Its runs, timed or not, include those on its pure end members."]}}